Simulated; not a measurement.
{"formula": "RbLiTiSe3", "space_group": "C2/c", "property": "orbital make-up of the electronic states", "method": {"name": "r²SCAN+rVV10, with Löwdin's projections of the states", "program": "our DFT code", "known_error": "In our tests on 61 crystals, our DFT code and VASP agreed within 0.05 eV on a centre and 1 point on a share nine times in ten, but another choice of orbitals often changes a share by 10 to 60% of itself, and typically moves a centre by 0.1 eV, or by 0.3 for an early metal's d and 0.7 for a metal's p."}, "notes": ["Our DFT code projects the states on free atoms' orbitals, made orthogonal by Löwdin's method, and our own script averages over energy, so counts and shares are approximate.", "A shell's centre is the mean energy of the middle 80% of its filled states, over all its element's atoms, and its marks are the means around their 10% and 90% points. Its count includes its share of the bonds, so a formally empty shell has one too.", "Energies are from the valence-band top, and states are counted down to −17 eV. A shell may have gaps between its marks, so its centre is a mean and needn't be a level. Weight in a distant band can pull a mark far out, and the centre too.", "The shares of the highest filled and the lowest empty state are means over any states that are degenerate with them. Those within 0.3 eV can differ, since a flatter band nearby can outweigh that state.", "The rest of the states lies in shells that aren't named, such as most elements' outer s, or in no orbital, as between the atoms. Most metals' empty p shells aren't projected on, so their neighbours' counts and shares take in part of that weight.", "These states are calculated without spin–orbit coupling, which would split Rb 4p and Se 4p."], "caution": "The crystal's structure or ground state is in some doubt; see the notes after the results.", "structure": {"cell": {"a": 7.032, "b": 13.041, "c": 6.858, "beta": 99.84}, "sites": [["Rb", "4e", 0, 0.2445, 0.25], ["Li", "4e", 0, 0.9297, 0.25], ["Ti", "4e", 0, 0.5567, 0.25], ["Se", "4e", 0, 0.7348, 0.25], ["Se", "8f", 0.2395, 0.4707, 0.5067]], "relaxed_in": "r²SCAN+rVV10", "starting_structure": "a calculated one, made by putting other elements into a structure from the Materials Project or the Crystallography Open Database and relaxing it with the learned potential PET-OMat"}, "values": {"filled_shells": {"Rb 4p": {"electrons_per_atom": 6.0, "centre_eV": -10.57, "lower_mark_eV": -10.7, "upper_mark_eV": -10.4}, "Ti 3d": {"electrons_per_atom": 2.6, "centre_eV": -2.39, "lower_mark_eV": null, "upper_mark_eV": -1.2}, "Se 4p": {"electrons_per_atom": 4.9, "centre_eV": -2.16, "lower_mark_eV": -3.7, "upper_mark_eV": -0.8}}, "shares_within_0.3_eV_of_the_valence_band_top_percent": {"Se 4p": 91, "Ti 3d": 7, "the rest": 3}, "shares_within_0.3_eV_of_the_conduction_band_bottom_percent": {"Ti 3d": 82, "Se 4p": 12, "the rest": 6}, "shares_of_the_highest_filled_state_percent": {"Se 4p": 91, "Ti 3d": 7, "the rest": 1}, "shares_of_the_lowest_empty_state_percent": {"Ti 3d": 88, "Se 4p": 6, "the rest": 6}}, "ground_state": {"method": "r²SCAN+rVV10", "program": "our DFT code", "energy_above_hull_meV_per_atom": 17, "magnetic_order": "none"}, "notes_on_the_results": {"notes": ["Part of Ti 3d lies far down, among the s bands, which pull its lower mark down to −6.0 eV, so that isn't given as a value.", "The highest energy at which Rb 4p holds most of the states is −10.29 eV, and the next band begins 5.90 eV above that.", "The remaining notes are on the crystal's structure and ground state.", "At its size, the gap in r²SCAN+rVV10 is typically 20 to 40% too narrow, by our tests, and can be under half the real one."]}, "run_times": {"this_property": ["Our DFT code, r²SCAN+rVV10 single point with density of states (12 atoms, 5×5×5 k-mesh, 648-point k-mesh for the density of states): 33 s on 16 vCPUs (AMD EPYC)."]}}